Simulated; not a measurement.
{"formula": "V8Cr2Mn", "space_group": "C2/m", "property": "Bader charges", "method": {"name": "r²SCAN, with Bader's analysis of the density", "program": "our DFT code", "known_error": "In our tests on over 100 crystals, our DFT code's and VASP's mean charges of an element differed by 0.01 e in the median, and by about 0.3 e at most, in perchlorates, where our DFT code's match a calculation with all the electrons."}, "notes": ["Sites are numbered by element in the order of the structure's list, and are given only where an element's atoms differ by 0.05 e or more.", "A Bader charge is not an oxidation state: in a salt it's usually smaller, and in an alloy it also counts how the atoms share the space.", "Our own script averages the atoms' charges, and gives any maximum of the density on a bond between two like atoms of a non-metal or metalloid to those atoms.", "Electrons between the atoms, as in an electride, count as an atom's unless the density has a maximum there.", "The remaining notes are on the crystal's structure and ground state.", "r²SCAN puts the magnetic metals Cr, Fe and Co too low in energy beside many of their compounds, so one that has been made can seem unstable, most of all where that element is among its competing phases.", "r²SCAN can give a metal moments that are too large, or that the real one lacks, and can choose the wrong order."], "values": {"mean_charges_e": {"V": 0.27, "Cr": -0.51, "Mn": -1.16}, "charges_of_unlike_sites_e": {"V1": 0.25, "V2": 0.34, "V3": 0.19, "V4": 0.31}, "mean_basin_volumes_Å3": {"V": 11.9, "Cr": 14.0, "Mn": 15.4}}, "structure": {"cell": {"a": 13.691, "b": 4.17, "c": 4.865, "beta": 90.36}, "sites": [["V", "4i", 0.0894, 0, 0.4429], ["V", "4i", 0.1801, 0, 0.9119], ["V", "4i", 0.3626, 0, 0.8091], ["V", "4i", 0.4544, 0, 0.2637], ["Cr", "4i", 0.273, 0, 0.3681], ["Mn", "2a", 0, 0, 0]], "relaxed_in": "r²SCAN", "starting_structure": "a calculated one from the Alexandria database"}, "ground_state": {"method": "r²SCAN", "program": "our DFT code", "energy_above_hull_meV_per_atom": 35, "magnetic_order": "antiferromagnetic"}, "notes_on_the_results": {"notes": ["The remaining notes are on the crystal's structure and ground state.", "Another structure of this formula, one from Alexandria in space group C2/m too but with its atoms arranged differently, lies 19 meV per atom below the crystal."]}, "run_times": {"this_property": ["Our DFT code, r²SCAN single point with Bader charges (22 atoms, 375 k-points, spin-polarised): 3.9 min on 16 vCPUs (Intel Xeon)."]}}